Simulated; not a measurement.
{"formula": "Zr5Sb3S", "space_group": "P6_3/mcm", "property": "Mössbauer parameters", "of": {"nucleus": "121Sb"}, "method": {"name": "r²SCAN", "program": "dft", "known_error": "In our tests its isomer shifts missed 16 measured ones by 0.5 mm/s on average, and its quadrupole couplings missed 83 measured ones of various elements, three of them Sb's, by 10% in the median."}, "notes": ["The parameters are for atoms at rest. Velocities are for the γ ray of 37.13 keV. The coupling is eQVzz, for the ground level's tabulated quadrupole moment Q of −543 mb (Stone, IAEA, INDC(NDS)-0833, 2021).", "The isomer shift is against InSb, from the density at the nucleus by a straight line that is fitted to the measured shifts of 16 sites. In our tests that line put InSb itself at +0.47 mm/s, and not at zero. How well it ranks similar crystals hasn't been tested.", "Spin–orbit coupling is left out, which can move the gradients at and beside Sb. In our tests it moved some heavy elements' by next to nothing, and Bi's in Bi₂Se₃ by over half."], "values": {"sites": {"Sb": {"isomer_shift_mm_per_s": 1.82, "quadrupole_coupling_mm_per_s": -6.51, "Vzz_1e21_V_per_m2": 14.9, "asymmetry": 0.22, "Vzz_axis": "along c"}}}, "structure": {"cell": {"a": 8.463, "c": 6.089}, "sites": [["Zr", "4d", "1/3", "2/3", 0], ["Zr", "6g", 0.2507, 0, 0.25], ["Sb", "6g", 0.6022, 0, 0.25], ["S", "2b", 0, 0, 0]], "relaxed_in": "r²SCAN", "starting_structure": "a calculated one from the Materials Project"}, "ground_state": {"method": "r²SCAN", "program": "dft", "energy_above_hull_meV_per_atom": 0, "magnetic_order": "none"}, "notes_on_the_results": {"notes": ["By Löwdin's projections, Sb's valence shell holds 1.48 s and 3.67 p electrons, of which the p orbital along the axis of Vzz holds 1.17 electrons, and the two across it 1.25 each on average. These counts move charge from anions to cations, so they compare only between sites with like neighbours, and to about 0.03 electron. In our tests an imbalance of under 0.2 electron followed the gradient poorly. In a few test crystals an s electron was worth about −19 mm/s of shift, and a p electron +1."]}, "run_times": {"this_property": ["r²SCAN single point with electric field gradients (18 atoms, 704 k-points): 17 s on 16 vCPUs (AMD EPYC).", "r²SCAN single point with electric field gradients (18 atoms, 288 k-points): 31 s on 4 vCPUs (AMD EPYC).", "r²SCAN single point (18 atoms, 288 k-points): 31 s on 4 vCPUs (AMD EPYC).", "Together these used 8.7 vCPU-minutes."]}}